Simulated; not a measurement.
{"formula": "K2CrF8", "space_group": "C2/m", "property": "Bader charges", "method": {"name": "r²SCAN, with Bader's analysis of the density", "program": "our DFT code", "known_error": "In our tests on over 100 crystals, our DFT code's and VASP's mean charges of an element differed by 0.01 e in the median, and by about 0.3 e at most, in perchlorates, where our DFT code's match a calculation with all the electrons."}, "notes": ["Sites are numbered by element in the order of the structure's list, and are given only where an element's atoms differ by 0.05 e or more.", "A Bader charge is not an oxidation state: in a salt it's usually smaller, and in an alloy it also counts how the atoms share the space.", "Our own script averages the atoms' charges, and gives any maximum of the density on a bond between two like atoms of a non-metal or metalloid to those atoms.", "The remaining notes are on the crystal's structure and ground state.", "r²SCAN can choose the wrong magnetic order, or give one to a crystal that really has none."], "caution": "The crystal's structure or ground state is in some doubt; see the notes after the results.", "structure": {"cell": {"a": 10.805, "b": 7.804, "c": 4.895, "beta": 114.52}, "sites": [["K", "4i", 0.3282, 0, 0.6937], ["Cr", "2a", 0, 0, 0], ["F", "4i", 0.0974, 0, 0.7942], ["F", "4i", 0.4275, 0, 0.2936], ["F", "8j", 0.1089, 0.1608, 0.2397]], "relaxed_in": "r²SCAN", "starting_structure": "a calculated one from the Alexandria database"}, "values": {"mean_charges_e": {"K": 0.92, "Cr": 2.49, "F": -0.54}, "charges_of_unlike_sites_e": {"F1": -0.52, "F2": -0.45, "F3": -0.6}, "mean_basin_volumes_Å3": {"K": 19.2, "Cr": 5.7, "F": 16.2}}, "ground_state": {"method": "r²SCAN", "program": "our DFT code", "energy_above_hull_meV_per_atom": 32, "magnetic_order": "antiferromagnetic", "kind_of_order_is_decided_in_this_method": false}, "notes_on_the_results": {"notes": ["The basins leave out 7% of the cell, where the density is under 0.001 electrons per bohr³.", "The remaining notes are on the crystal's structure and ground state.", "The magnetic order is undecided, since the lowest states are too close to rank with confidence.", "Without a U, the gap in r²SCAN of a compound with moments on an open d shell can be several times too narrow."]}, "run_times": {"this_property": ["Our DFT code, r²SCAN single point with Bader charges (22 atoms, 112 k-points, spin-polarised): 30 s on 16 vCPUs (Intel Xeon)."]}}